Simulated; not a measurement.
{"formula": "Ca2BiO2(AsO4)", "space_group": "Cmc2_1", "property": "point defect", "of": {"defect": "N on O's site", "site": ["O", "4a", 0, 0.1823, 0.7599]}, "method": {"name": "r²SCAN supercell at one k-point, searched from several starting structures in PBEsol, corrected for its size, and set against HSE06's band edges", "program": "VASP 6.6.1, with our DFT code for the band edges and the permittivity, and pydefect 0.10.1 for the correction", "known_error": "Twenty-four acceptors' levels were 0.26 eV from measured ones on average, and mostly too deep, and localised holes were up to 0.8 eV too deep; formation energies were 0.5 eV off for Schottky and Frenkel pairs, nearly all in halides, and a like calculation of neutral oxygen vacancies was 0.8 eV off."}, "notes": ["N₂ and O₂ are taken as no richer than at 1000 K and 1 bar, and all else is at 0 K.", "Only the nearest neighbours are listed, so longer bonds may be left out. In such a compound of Bi, HSE06's gap may be too wide as well as too narrow, and the levels' depths err with it. The edges' error also passes into the formation energies of charged states, and of those with a shallow or localised carrier.", "The remaining notes are on the crystal's structure and ground state.", "With spin–orbit coupling a gap in r²SCAN is usually too narrow, so it needn't be nearer the real one than the gap without."], "caution": "Some of these results are doubtful; see the notes after them.", "structure": {"cell": {"a": 8.872, "b": 11.927, "c": 5.553}, "sites": [["Ca", "8b", 0.1973, 0.1061, 0], ["Bi", "4a", 0, 0.4099, 0.0096], ["As", "4a", 0, 0.1821, 0.4561], ["O", "4a", 0, 0.0522, 0.3276], ["O", "4a", 0, 0.1823, 0.7599], ["O", "8b", 0.1523, 0.4977, 0.7498], ["O", "8b", 0.1566, 0.2447, 0.344]], "relaxed_in": "r²SCAN", "starting_structure": "a measured one from the Crystallography Open Database"}, "values": {"host_band_gap_eV": 4.53, "stable_charges": [1, 0, -1], "transition_levels": [{"charges": "+1/0", "above_valence_band_eV": null, "below_conduction_band_eV": null}, {"charges": "0/-1", "above_valence_band_eV": 1.77, "below_conduction_band_eV": 2.76, "kind": "hole localised at the defect"}], "formation_energy_with_fermi_level_at_valence_band_top_eV": {"+1": 2.71, "0": 3.06, "-1": 4.83}, "formation_energy_with_fermi_level_in_mid_gap_eV": 2.56, "growth_for_these_energies": {"favours_the_defect": "most", "chemical_potentials_from_elements_at_0_K_eV": {"N": -1.03, "O": -2.41}, "in_equilibrium_with": ["elemental Bi", "N₂ gas at 1000 K and 1 bar", "solid Ca₃(AsO₄)₂ from the Materials Project", "solid CaO from the Materials Project"]}, "unpaired_electrons": {"+1": 0, "0": 1, "-1": 0}, "capture_of_a_carrier": {"charge_before": 0, "captures": "electron", "zero_phonon_line_eV": 2.76, "relaxation_energy_eV": 0.9, "mean_phonon_energy_meV": 61, "huang_rhys_factor": 14.7, "classical_barrier_to_nonradiative_capture_eV": 0.97, "emission_peak_if_radiative_eV": 1.86, "emission_width_at_300_K_eV": 0.6}}, "ground_state": {"method": "r²SCAN", "program": "our DFT code", "energy_above_hull_meV_per_atom": 0, "magnetic_order": "none"}, "notes_on_the_results": {"notes": ["Charges from +1 to −1 were calculated, in a supercell of 80 atoms whose images lie 10.5 Å apart. There, at one mean-value k-point, away from Γ, VASP relaxed eleven defect structures with PBEsol, and then, with r²SCAN, the best at each charge that the defect held. A relaxation stops, often at its first step in the second functional, once it is predicted to gain under 4 meV more in the first or 8 meV in the second, and that gain is counted. One that runs out of steps may have up to 50 meV left. The size correction (after Kumagai and Oba) uses a static permittivity of 9.8 to 14.9 by axis. Of three sites it is on the one that is lowest at a charge of −1, by 0.07 and 0.65 eV in PBEsol. Its other charges were started only there, and on another site its levels may differ. Of the four sites that O has, only three were calculated.", "Aligned by the mean electrostatic potential, HSE06's valence-band top lies 0.47 eV below r²SCAN's, and its conduction-band bottom 0.28 eV above r²SCAN's, whose gap is 3.78 eV with the supercell's settings. These values leave out spin–orbit coupling, which narrows the ground state's gap by 0.35 eV. Unless it is said below, a deep level stays put while those edges move, so its depth changes by that edge's shift.", "The level (+1/0) isn't settled, since if the localised hole comes out too deep, it comes out too near the valence band. The crossing (+1/−1) doesn't depend on that, and lies 1.06 eV above the valence-band top. At the level (0/−1) the hole is localised on a single N (one with 1 As, 1 Bi and 2 Ca neighbours). Its energy is taken from the orbital that it empties, in the distorted cell with that orbital filled, since r²SCAN would spread it out, and moves with the valence-band top from r²SCAN to HSE06.", "At a charge of −1, it has 1 As at 1.71 Å and 2 Ca at 2.38 Å, where O had 1 As at 1.69 Å and 2 Ca at 2.38 Å. At a charge of +1, it has 1 As at 1.83 Å, 1 Bi at 2.28 Å and 2 Ca at 2.54 Å, where O had 1 As at 1.69 Å and 2 Ca at 2.38 Å, and lies 0.6 Å off the site. At a charge of 0 the defect has the localised hole. 60% of its orbital is on one N, with 8% on one Bi and 6% on one O nearby. The N's bond to As, of 1.71 Å, lengthens by 0.05 Å, its 2 bonds to Ca, of 2.38 Å, lengthen by 0.03 Å, and its bond to Bi, of 2.71 Å, lengthens by 0.24 Å. The N moves 0.19 Å relative to those neighbours.", "At a charge of 0 the defect can capture an electron from the conduction-band bottom, which frees 2.76 eV. The atoms then move, by 2.4 amu^½ Å in mass-weighted distance, and give 0.90 eV to phonons, so the emission peaks at 1.86 eV. Of that relaxation, 0.35 eV is the correction for the cell's size, mostly for the ions' polarisation beyond it. The motion and its forces are only those within the cell. By the forces that set off that motion, the phonons' mean energy is 61 meV, and so the Huang–Rhys factor is 15. That makes the band 0.55 eV wide at half its height in the cold, and 0.60 eV at 300 K. The two states' parabolas cross 0.97 eV up, which is the classical barrier to capture without light. Any error in HSE06's gap passes into these energies. Stiff modes rule the phonons' mean energy, so the Huang–Rhys factor is a lower bound. The electron is taken from its band's edge, though by this method it first traps itself in this crystal, by 0.82 eV, which would lower the zero-phonon line by as much. In our tests in GaN, this method's emission peaks were 0.15 to 0.9 eV too low.", "By this method a hole also traps itself in the perfect crystal, by 0.53 eV, so no more than the rest of its depth binds it to the defect.", "These numbers aren't settled, and are only for information. Counted from the valence-band top, the runs put the level (+1/0) at 0.34 eV.", "The remaining notes are on the crystal's structure and ground state.", "Without spin–orbit coupling, a wide gap in r²SCAN of an oxide of Bi is typically within about 10% of the measured edge of absorption."]}, "run_times": {"this_property": ["Our DFT code, r²SCAN single point (20 atoms, 36 k-points): 14 s on 4 vCPUs (AMD EPYC).", "Our DFT code, HSE06 single point with band energies (20 atoms, 36 k-points, bands at 2 k-points): 82 s on 16 vCPUs (AMD EPYC).", "Our DFT code, r²SCAN single point with band energies (20 atoms, 64 k-points, bands at 4 k-points): 23 s on 4 vCPUs (AMD EPYC).", "Our DFT code, r²SCAN DFPT Γ-point phonons, permittivity and Born charges with their ground state (20 atoms, 36 k-points, further k-points of its own for the field's response): 98 s on 4 vCPUs (AMD EPYC 9R45).", "pydefect, finite-size charge corrections, 17 runs: 2 to 4 s each on 4 vCPUs, summing to 39 s.", "Its runs, timed or not, include those on the perfect crystal, and any on an element, but not those behind its hull of competing phases."]}}